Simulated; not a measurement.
{"formula": "Ca4PdN2", "space_group": "Cmcm", "property": "electric field gradients and quadrupole couplings", "method": {"name": "r²SCAN", "program": "dft", "known_error": "In our tests on 74 crystals, 83 quadrupole couplings of various elements lay typically 10% from the measured ones, and within 25% four times in five, though small ones can be far off."}, "notes": ["The gradients are for atoms at rest. Vzz is the tensor's principal value of largest size. A coupling is the size of eQVzz/h, for the isotope's tabulated quadrupole moment Q (Stone, IAEA, INDC(NDS)-0833, 2021). A site's number counts its element's sites in the structure's order."], "structure": {"cell": {"a": 3.675, "b": 12.082, "c": 12.311}, "sites": [["Ca", "4a", 0, 0, 0], ["Ca", "4c", 0, 0.4398, 0.25], ["Ca", "8f", 0, 0.2617, 0.5999], ["Pd", "4c", 0, 0.1223, 0.25], ["N", "8f", 0, 0.3637, 0.0697]], "relaxed_in": "r²SCAN", "starting_structure": "a calculated one from the Alexandria database"}, "values": {"sites": {"Ca1": {"Vzz_1e21_V_per_m2": 6.74, "asymmetry": 0.01, "isotope": "43Ca", "quadrupole_coupling_size_MHz": 6.65, "highest_NQR_line_MHz": 1.42}, "Ca2": {"Vzz_1e21_V_per_m2": -7.42, "asymmetry": 0.6, "isotope": "43Ca", "quadrupole_coupling_size_MHz": 7.32, "highest_NQR_line_MHz": 1.51}, "Ca3": {"Vzz_1e21_V_per_m2": 2.79, "asymmetry": 0.48, "isotope": "43Ca", "quadrupole_coupling_size_MHz": 2.75, "highest_NQR_line_MHz": 0.575}, "Pd": {"Vzz_1e21_V_per_m2": null}, "N": {"Vzz_1e21_V_per_m2": 1.53, "asymmetry": 0.26, "Vzz_axis": "at 62° to its shortest bond (to Ca)", "isotope": "14N", "quadrupole_coupling_size_MHz": 0.756, "highest_NQR_line_MHz": 0.617}}}, "ground_state": {"method": "r²SCAN", "program": "dft", "energy_above_hull_meV_per_atom": 66, "magnetic_order": "none"}, "notes_on_the_results": {"notes": ["In 10²¹ V/m², Vzz comes out as −2.1 (asymmetry 0.24) at Pd. That isn't given as a value, since it's what is left of large parts that cancel, on which our codes have disagreed.", "By Löwdin's projections, N's p orbital along the axis of Vzz holds 1.41 electrons, and the two across it 1.45 each on average. These counts move charge from anions to cations, so they compare only between sites with like neighbours, and to about 0.03 electron. In our tests an imbalance of under 0.2 electron followed the gradient poorly.", "The remaining notes are on the crystal's structure and ground state.", "At its size, the gap in r²SCAN is typically 20 to 40% too narrow, by our tests, and can be under half the real one."]}, "run_times": {"this_property": ["r²SCAN single point with electric field gradients (14 atoms, 180 k-points): 14 s on 4 vCPUs (AMD EPYC).", "r²SCAN single point (14 atoms, 180 k-points): 23 s on 4 vCPUs (AMD EPYC).", "Together these used 2.5 vCPU-minutes."]}}